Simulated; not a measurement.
{"formula": "Ag2HgGeTe3S", "space_group": "Cm", "property": "infrared spectrum", "method": {"name": "r²SCAN+rVV10, from the harmonic vibrations at Γ and the Born charges, with the response to a field in r²SCAN", "program": "dft", "known_error": "In our tests of r²SCAN on 200 measured infrared and Raman lines of 41 crystals, half of the frequencies were within 1.6% and nine in ten within 7%, soft ones worst, but no intensity was compared with a measurement."}, "notes": ["By symmetry, the optical modes are 12A′ + 9A″, seen in both Raman and infrared spectra.", "Only a few kinds of bond are examined in naming a mode's motion, so it may also stretch others.", "The lines are at their harmonic, transverse frequencies. Stability away from Γ wasn't calculated. Intensities are areas, averaged over directions and for a mole of the formula as it's written. A relative one has the largest as 100. Brackets give the direction of the field that is absorbed. Only the main shares of the kinetic energy are given.", "The values leave out spin–orbit coupling.", "The remaining notes are on the crystal's structure and ground state.", "r²SCAN+rVV10 puts Cu's and Ag's filled d levels too high, so such a compound's gap is typically 0.6 to 1.1 eV too narrow, and can close."], "caution": "Some of these results are doubtful; see the notes after them.", "values": {"infrared_active_lines": 21, "strongest_line_cm-1": 360, "its_intensity_km_per_mol": 513, "total_intensity_km_per_mol": 1377, "highest_polar_longitudinal_frequency_cm-1": 375, "lines": [{"frequency_cm-1": 19, "symmetry": "A″ (∥ b)", "relative_intensity": 0, "raman_active": true, "kinetic_energy": "Ag 45%, Hg 28%, Te 25%"}, {"frequency_cm-1": 27, "symmetry": "A′ (⊥ b)", "relative_intensity": 1, "raman_active": true, "kinetic_energy": "Hg 64%, Ag 19%, Te 16%"}, {"frequency_cm-1": 36, "symmetry": "A″ (∥ b)", "relative_intensity": 2, "raman_active": true, "kinetic_energy": "Ag 62%, Te 28%"}, {"frequency_cm-1": 42, "symmetry": "A′ (⊥ b)", "relative_intensity": 0, "raman_active": true, "kinetic_energy": "Hg 46%, Te 26%, Ag 17%"}, {"frequency_cm-1": 57, "symmetry": "A′ (⊥ b)", "relative_intensity": 3, "raman_active": true, "kinetic_energy": "Ag 62%"}, {"frequency_cm-1": 57, "symmetry": "A″ (∥ b)", "relative_intensity": 0, "raman_active": true, "kinetic_energy": "Ag 66%, Te 25%"}, {"frequency_cm-1": 89, "symmetry": "A′ (⊥ b)", "relative_intensity": 7, "raman_active": true, "kinetic_energy": "Ag 46%, Te 22%"}, {"frequency_cm-1": 95, "symmetry": "A′ (⊥ b)", "relative_intensity": 9, "raman_active": true, "kinetic_energy": "Ag 43%, Te 43%"}, {"frequency_cm-1": 96, "symmetry": "A″ (∥ b)", "relative_intensity": 9, "raman_active": true, "kinetic_energy": "Te 35%, Ag 31%, Hg 27%"}, {"frequency_cm-1": 127, "symmetry": "A″ (∥ b)", "relative_intensity": 0, "raman_active": true, "kinetic_energy": "Te 71%, Ag 21%"}, {"frequency_cm-1": 127, "symmetry": "A′ (⊥ b)", "relative_intensity": 0, "raman_active": true, "kinetic_energy": "Te 85%"}, {"frequency_cm-1": 132, "symmetry": "A″ (∥ b)", "relative_intensity": 19, "raman_active": true, "kinetic_energy": "Te 70%, Ag 21%"}, {"frequency_cm-1": 132, "symmetry": "A′ (⊥ b)", "relative_intensity": 5, "raman_active": true, "kinetic_energy": "Te 58%, Ag 28%"}, {"frequency_cm-1": 142, "symmetry": "A″ (∥ b)", "relative_intensity": 1, "raman_active": true, "kinetic_energy": "Te 73%, Ag 18%"}, {"frequency_cm-1": 143, "symmetry": "A′ (⊥ b)", "relative_intensity": 8, "raman_active": true, "kinetic_energy": "Te 64%, Hg 17%"}, {"frequency_cm-1": 163, "symmetry": "A′ (⊥ b)", "relative_intensity": 0, "raman_active": true, "kinetic_energy": "Te 58%, Ge 26%, S 16%", "motion": "stretches Ge–Te"}, {"frequency_cm-1": 208, "symmetry": "A″ (∥ b)", "relative_intensity": 25, "raman_active": true, "kinetic_energy": "Ge 70%, Te 29%", "motion": "shifts GeS groups"}, {"frequency_cm-1": 212, "symmetry": "A′ (⊥ b)", "relative_intensity": 9, "raman_active": true, "kinetic_energy": "Ge 60%, Te 28%", "motion": "shifts GeS groups"}, {"frequency_cm-1": 226, "symmetry": "A′ (⊥ b)", "relative_intensity": 41, "raman_active": true, "kinetic_energy": "S 74%", "motion": "turns GeS groups"}, {"frequency_cm-1": 246, "symmetry": "A″ (∥ b)", "relative_intensity": 27, "raman_active": true, "kinetic_energy": "S 84%", "motion": "turns GeS groups"}, {"frequency_cm-1": 360, "symmetry": "A′ (⊥ b)", "relative_intensity": 100, "raman_active": true, "kinetic_energy": "S 68%, Ge 31%", "motion": "stretches Ge–S"}]}, "structure": {"cell": {"a": 8.753, "b": 8.765, "c": 7.413, "beta": 125.43}, "sites": [["Ag", "4b", 0, 0.217, 0], ["Hg", "2a", 0.4256, 0, 0.5103], ["Ge", "2a", 0.9636, 0, 0.5453], ["Te", "2a", 0.3332, 0, 0.8138], ["Te", "4b", 0.3771, 0.2689, 0.2792], ["S", "2a", 0.8436, 0, 0.7389]], "relaxed_in": "r²SCAN+rVV10", "starting_structure": "a calculated one from the Open Quantum Materials Database"}, "ground_state": {"method": "r²SCAN+rVV10", "program": "dft", "energy_above_hull_meV_per_atom": 37, "magnetic_order": "none"}, "notes_on_the_results": {"notes": ["The Born charges, as means over directions and each element's atoms, are 1.11 for Ag, 2.64 for Hg, 2.67 for Ge, −1.65 for Te and −2.57 for S. A line's dipole needn't follow from the mean Born charges, since their principal values run from 1.51 to 3.49 for Hg, from −2.91 to −0.78 for Te and from −3.82 to −1.89 for S.", "The lowest vibration at Γ, at 19 cm⁻¹, is too near zero to tell whether the crystal would distort."]}, "run_times": {"this_property": ["r²SCAN+rVV10 finite-difference Γ-point phonons with their ground state (8 atoms, 180 k-points): 3.0 min on 16 vCPUs (AMD EPYC).", "r²SCAN DFPT permittivity and Born charges with their ground state (8 atoms, 180 k-points, further k-points of its own for the field's response): 2.1 min on 16 vCPUs (AMD EPYC).", "Together these used 83 vCPU-minutes."]}}